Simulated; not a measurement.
{"formula": "CuNi5Se8", "space_group": "F-43m", "property": "magnetic ordering temperature, exchange couplings and magnons", "method": {"name": "r²SCAN linear response, with a classical Monte Carlo", "program": "The DFT code and UppASD 6.0.2"}, "notes": ["The spins are turned slightly, with all the electrons free to relax, and the energy is mapped on E = −Σ J e·e over pairs of unit vectors, so a positive J favours parallel spins.", "The Curie–Weiss temperature is much rougher than an ordering temperature, and can have the wrong sign where couplings compete.", "A coupling's neighbours are the number of such pairs that an atom of its first site has, on average.", "An element's sites are numbered as they come in the structure.", "The remaining notes are on the crystal's structure and ground state.", "Without a U, r²SCAN can turn an insulating sulfide or selenide with moments into a metal, as r²SCAN did GaV₄S₈ in our tests, though most such metals had no gap in HSE06 either.", "r²SCAN can give a metal moments that are too large, or that the real one lacks, and can choose the wrong order."], "caution": "Some of these results are doubtful; see the notes after them.", "structure": {"cell": {"a": 10.019}, "sites": [["Cu", "4a", 0, 0, 0], ["Ni", "4c", 0.25, 0.25, 0.25], ["Ni", "16e", 0.625, 0.625, 0.625], ["Se", "16e", 0.3836, 0.3836, 0.3836], ["Se", "16e", 0.8646, 0.8646, 0.8646]], "relaxed_in": "r²SCAN", "starting_structure": "a calculated one from the Open Quantum Materials Database"}, "values": {"curie_temperature_K": 263, "mean_field_temperature_K": 321, "curie_weiss_temperature_K": -52, "model_keeps_the_order": true, "magnon_bandwidth_meV": 381, "spin_wave_stiffness_meV_Å2": 2230, "exchange_stiffness_pJ_per_m": 5.5, "mean_spins_with_what_they_induce_μB": {"Ni1": 0.69, "Ni2": 0.56}, "chief_couplings": [{"pair": "Ni2–Ni2", "distance_Å": 3.54, "neighbours": 3, "spins": "parallel", "J_meV": 2.7}, {"pair": "Ni2–Ni2", "distance_Å": 3.54, "neighbours": 3, "spins": "parallel", "J_meV": 1.6}, {"pair": "Ni2–Ni2", "distance_Å": 6.14, "neighbours": 12, "spins": "parallel", "J_meV": -0.7}, {"pair": "Ni2–Ni2", "distance_Å": 7.08, "neighbours": 6, "spins": "parallel", "J_meV": 4.8}, {"pair": "Ni2–Ni2", "distance_Å": 7.08, "neighbours": 6, "spins": "parallel", "J_meV": 1.6}, {"pair": "Ni2–Ni2", "distance_Å": 7.92, "neighbours": 6, "spins": "parallel", "J_meV": 1.5}, {"pair": "Ni2–Ni2", "distance_Å": 7.92, "neighbours": 6, "spins": "parallel", "J_meV": 0.7}, {"pair": "Ni1–Ni2", "distance_Å": 4.15, "neighbours": 12, "spins": "opposed", "J_meV": -10.6}, {"pair": "Ni1–Ni2", "distance_Å": 6.51, "neighbours": 12, "spins": "opposed", "J_meV": 0.7}, {"pair": "Ni1–Ni2", "distance_Å": 6.51, "neighbours": 4, "spins": "opposed", "J_meV": -0.5}, {"pair": "Ni1–Ni1", "distance_Å": 7.08, "neighbours": 12, "spins": "parallel", "J_meV": -2.1}]}, "ground_state": {"method": "r²SCAN", "program": "dft", "energy_above_hull_meV_per_atom": 4, "magnetic_order": "ferrimagnetic"}, "notes_on_the_results": {"notes": ["In this calculation it is a metal.", "All of one atom's couplings add up to: Ni1 +86.5, Ni2 +82.1 meV. In such a sum each counts as positive where it favours this order. The model fades them out between 12 and 24 Å, and each sum is of the faded ones, though the chief couplings are given whole. Couplings that aren't listed change these sums markedly. In the model, parallel spins lie 43 meV per spin above this order, with the structure held.", "In the model this order is stable against every small turn, so no spiral, canting or other order lies lower.", "Moments this small change their size as they turn, which the model leaves out, so the temperatures may be wrong by a factor of two or more. In a ferrimagnet the Curie–Weiss temperature describes only the susceptibility far above the transition, and says little about the transition itself.", "The magnons are from linear spin-wave theory without anisotropy. The higher magnons would be broadened by the electrons' spin flips. The model holds these small moments at a fixed size, so its magnons may be far off.", "The response is on a k-mesh of 343 points, with a smearing of 0.1 eV.", "A metal's distant couplings converge slowly. In our test on 142 metals of up to 16 atoms, by the force theorem, a k-mesh 1.5 times as fine, with the couplings faded out by 36 Å, changed the mean-field temperature by a median 1%. It changed those stiffnesses and magnon speeds that we would give as values by a median 3%, and one in ten by over 14%, and it reversed the order's stability against small turns in 9 of the metals."]}, "run_times": {"this_property": ["r²SCAN single point (14 atoms, 4×4×4 k-mesh, spin-polarised, light settings): 9 s on 4 vCPUs (AMD EPYC).", "r²SCAN single point with exchange couplings (14 atoms, 7×7×7 k-mesh, spin-polarised): 5.6 min on 16 vCPUs (Intel Xeon).", "UppASD, classical Heisenberg Monte Carlo temperature scan with the model's ground state and spin waves (5 spins and 2,900 couplings per cell, supercells of some thousands of spins): 3.4 min on 4 vCPUs (Intel Xeon).", "Together these used 1.7 vCPU-hours."]}}